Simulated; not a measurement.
{"formula": "Sc2PdAu", "space_group": "Fm-3m", "property": "Mössbauer parameters", "of": {"nucleus": "197Au"}, "method": {"name": "r²SCAN", "program": "dft", "known_error": "In our tests on ten salts, and no alloy, its splittings missed the measured ones by 0.4 mm/s on average, and by as much where they were small."}, "notes": ["The parameters are for atoms at rest. They are calculated with harder PAW data than usual. Velocities are for the γ ray of 77.3 keV.", "The line was fitted to shifts from −1.47 to +2.45 mm/s, so one outside that range may be further off.", "The values leave out spin–orbit coupling."], "structure": {"cell": {"a": 6.68}, "sites": [["Sc", "8c", 0.25, 0.25, 0.25], ["Pd", "4a", 0, 0, 0], ["Au", "4b", 0.5, 0.5, 0.5]], "relaxed_in": "r²SCAN", "starting_structure": "a calculated one from the Alexandria database"}, "values": {"sites": {"Au": {"isomer_shift_mm_per_s": null, "quadrupole_splitting_mm_per_s": 0}}}, "ground_state": {"method": "r²SCAN", "program": "dft", "energy_above_hull_meV_per_atom": 9, "magnetic_order": "none"}, "notes_on_the_results": {"notes": ["At Au the isomer shift comes out as +6.10 mm/s.", "By Löwdin's projections, Au's d orbitals hold 9.58 electrons. These counts move charge from anions to cations, so they compare only between sites with like neighbours, and to about 0.03 electron.", "The isomer shift is against a source in Pt, from the density at the nucleus by a straight line that is fitted to the measured shifts of 12 sites. It misses those by nearly a fifth of their range, so the shift isn't given as a value.", "The remaining notes are on the crystal's structure and ground state.", "The crystal's relaxation began in space group Fmmm with 4 atoms in the primitive cell, and ended within 0.03 Å of the higher symmetry of space group Fm-3m."]}, "run_times": {"this_property": ["r²SCAN single point with electric field gradients, 2 runs (4 atoms, 800 eV cutoff): 22 s (17×17×17 k-mesh) and 46 s (24×24×24 k-mesh) on 4 vCPUs (AMD EPYC).", "r²SCAN single point (4 atoms, 14×14×14 k-mesh): 10 s on 4 vCPUs (AMD EPYC).", "Together these used 5.2 vCPU-minutes."]}}